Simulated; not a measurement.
{"formula": "Y2WO6", "space_group": "P2_12_12_1", "property": "orbital make-up of the electronic states", "method": {"name": "r²SCAN, with Löwdin's projections of the states", "program": "our DFT code", "known_error": "In our tests on 61 crystals, our DFT code and VASP agreed within 0.05 eV on a centre and 1 point on a share nine times in ten, but another choice of orbitals often changes a share by 10 to 60% of itself, and typically moves a centre by 0.1 eV, or by 0.3 for an early metal's d and 0.7 for a metal's p."}, "notes": ["Our DFT code projects the states on free atoms' orbitals, made orthogonal by Löwdin's method, and our own script averages over energy, so counts and shares are approximate.", "A shell's centre is the mean energy of the middle 80% of its filled states, over all its element's atoms, and its marks are the means around their 10% and 90% points. Its count includes its share of the bonds, so a formally empty shell has one too.", "What a shell has below the lowest energy that is counted, as in the 2s bands of N, O and F, is left out, so its count can be short.", "Energies are from the valence-band top, and states are counted down to −12 eV. A shell may have gaps between its marks, so its centre is a mean and needn't be a level. Weight in a distant band can pull a mark far out, and the centre too.", "The shares of the highest filled and the lowest empty state are means over any states that are degenerate with them. Those within 0.3 eV can differ, since a flatter band nearby can outweigh that state.", "The rest of the states lies in shells that aren't named, such as most elements' outer s, or in no orbital, as between the atoms. Most metals' empty p shells aren't projected on, so their neighbours' counts and shares take in part of that weight.", "The d shell of Y is wide enough to take in part of the neighbours' states, so its weight in the filled states can be too high.", "These states are calculated without spin–orbit coupling, which would split W 5d.", "The remaining notes are on the crystal's structure and ground state.", "A real form can lie above another if it is made at high pressure or temperature. DFT can also misrank two forms, as r²SCAN puts rutile above anatase, and hcp Co above bcc.", "In a wide-gap oxide of Ti, V, Nb, Ta, Mo or W, the gap in r²SCAN is typically 0 to 15% below the measured edge of absorption, by our tests."], "structure": {"cell": {"a": 5.22, "b": 9.049, "c": 9.905}, "sites": [["Y", "4a", 0.0196, 0.103, 0.4656], ["Y", "4a", 0.0369, 0.2195, 0.8719], ["W", "4a", 0.0392, 0.495, 0.3471], ["O", "4a", 0.0827, 0.8439, 0.0307], ["O", "4a", 0.1749, 0.9528, 0.2965], ["O", "4a", 0.1831, 0.6374, 0.8194], ["O", "4a", 0.1932, 0.6392, 0.2365], ["O", "4a", 0.2307, 0.1129, 0.0679], ["O", "4a", 0.2525, 0.4102, 0.9936]], "relaxed_in": "r²SCAN", "starting_structure": "a measured one from the Crystallography Open Database"}, "values": {"filled_shells": {"Y 4d": {"electrons_per_atom": 1.1, "centre_eV": -2.62, "lower_mark_eV": -4.5, "upper_mark_eV": -0.8}, "W 5d": {"electrons_per_atom": 3.0, "centre_eV": -4.13, "lower_mark_eV": -4.7, "upper_mark_eV": -2.8}, "O 2p": {"electrons_per_atom": 4.9, "centre_eV": -2.0, "lower_mark_eV": -4.3, "upper_mark_eV": -0.4}}, "shares_within_0.3_eV_of_the_valence_band_top_percent": {"O 2p": 95, "Y 4d": 3, "the rest": 2}, "shares_within_0.3_eV_of_the_conduction_band_bottom_percent": {"W 5d": 62, "O 2p": 24, "Y 4d": 10, "the rest": 4}, "shares_of_the_highest_filled_state_percent": {"O 2p": 96, "Y 4d": 2, "the rest": 2}, "shares_of_the_lowest_empty_state_percent": {"W 5d": 61, "O 2p": 21, "Y 4d": 13, "the rest": 5}}, "ground_state": {"method": "r²SCAN", "program": "our DFT code", "energy_above_hull_meV_per_atom": 16, "magnetic_order": "none"}, "notes_on_the_results": {"notes": ["The remaining notes are on the crystal's structure and ground state.", "The crystal lies 16 meV per atom above another structure of this formula, one from the Materials Project in space group P2/c."]}, "run_times": {"this_property": ["Our DFT code, r²SCAN single point with density of states (36 atoms, 45 k-points, 396-point k-mesh for the density of states): 2.3 min on 16 vCPUs (AMD EPYC)."]}}